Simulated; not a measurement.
{"formula": "ZnP2", "space_group": "Pna2_1", "property": "electric field gradients and quadrupole couplings", "method": {"name": "r²SCAN", "program": "dft", "known_error": "In our tests on 74 crystals, 83 quadrupole couplings of various elements lay typically 10% from the measured ones, and within 25% four times in five, though small ones can be far off."}, "notes": ["The gradients are for atoms at rest. Vzz is the tensor's principal value of largest size. A coupling is the size of eQVzz/h, for the isotope's tabulated quadrupole moment Q (Stone, IAEA, INDC(NDS)-0833, 2021). A site's number counts its element's sites in the structure's order.", "The remaining notes are on the crystal's structure and ground state.", "The gap in r²SCAN is typically 20 to 30% too narrow, by our tests."], "caution": "Some of these results are doubtful; see the notes after them.", "values": {"sites": {"Zn": {"Vzz_1e21_V_per_m2": -2.07, "asymmetry": 0.32, "Vzz_axis": "at 16° to its shortest bond (to P)", "isotope": "67Zn", "quadrupole_coupling_size_MHz": 6.12, "highest_NQR_line_MHz": 1.8}, "P1": {"Vzz_1e21_V_per_m2": -9.17, "asymmetry": 0.83}, "P2": {"Vzz_1e21_V_per_m2": -8.6, "asymmetry": 0.84}}}, "structure": {"cell": {"a": 9.228, "b": 5.108, "c": 5.005}, "sites": [["Zn", "4a", 0.1481, 0.0969, 0], ["P", "4a", 0.0034, 0.7414, 0.156], ["P", "4a", 0.132, 0.4306, 0.3354]], "relaxed_in": "r²SCAN", "starting_structure": "a calculated one from the Alexandria database"}, "ground_state": {"method": "r²SCAN", "program": "dft", "energy_above_hull_meV_per_atom": 0, "magnetic_order": "none"}, "notes_on_the_results": {"notes": ["Where the asymmetry is near 1, Vzz's sign and axis say little."]}, "run_times": {"this_property": ["r²SCAN single point with electric field gradients (12 atoms, 180 k-points): 16 s on 4 vCPUs (AMD EPYC)."]}}